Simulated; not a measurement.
{"material": "Ag(111) on VN(001) (rock salt structure)", "family": "metal films on conducting carbides and nitrides", "design": {"metal": "Ag(111)", "substrate": "VN(001)"}, "interface": "Ag(111) on VN(001) (rock salt structure)", "metal_structure": "fcc", "model": "A clean film on a clean face, at 0 K. It is strained to a common cell with at least six of its atoms to a layer, and never to a smaller one or a multiple of that, even where the two lattices match, so it usually meets the face at many different sites. The work of adhesion is the work to part them, or twice the metal's surface energy if that is less. The contact angle follows from it by the Young–Dupré equation.", "method": "r²SCAN+rVV10 with PAW at 450 eV, in the DFT code. The learned potential PET-MAD searched for the face's reconstruction and the film's placing, and DFT relaxed the lowest that it found, with the ceramic's lower half held and the film's outer layers rigid. There is no dipole correction. Each material's crystal and surface energy, and an insulator's band edges, were calculated once beforehand, and aren't among this design's timed runs.", "check_against_measurements": {"summary": "The work of adhesion was compared with published wetting, mostly read at second hand (Samsonov 1980, Xiao 1996, Nicholas 1998, Frage 2002, and others). Nearly all is of liquid drops, whose works were divided by 0.78, the median ratio of the liquids' measured tensions to the calculated surface energies. Only six pairs on these crystals were scored, too few for a verdict. Changes between Ag, Cu, Co and Ni on TiN were 0.89 J/m² off, against 1.68 for predicting none. The one change of substrate was 2.7 J/m² off, against a single doubtful angle for Co on ZrN, so the least change is supported only for a change of metal. On TiN and TiC, Ag, Cu, Co and Sn came out 0.5 to 1.2 J/m² too high. Pairs that reacted in the laboratory or were disputed were left out, though some are allowed here, such as Co on TiC. The angle was not scored, and the height is unchecked. Those six are all on the rock salt structure. Two that were found later, Cu on Mo₂C and Ag on Ti₂SnC, were missed by 0.1 and 0.2 J/m². The second was calculated to wet fully, so its value is just twice silver's surface energy. The other structures are unchecked, as are films of Sb, Bi and compounds.", "properties": {"work of adhesion": {"bar": "missed, with an error in a change of 1.30 J/m² where at most 0.45 was allowed, on 4 independent changes where 8 were needed", "least_change_taken_as_resolved": "1.5 J/m²"}}}, "work_of_adhesion_J_per_m2": 1.39, "work_to_part_J_per_m2": 1.39, "work_to_part_before_sides_relax_J_per_m2": 1.5, "work_to_part_by_PET_MAD_J_per_m2": 0.91, "contact_angle_degrees": 83, "metal_surface_energy_J_per_m2": 1.24, "ceramic_surface_energy_mean_of_both_faces_J_per_m2": 1.33, "first_layer_above_highest_ceramic_atom_angstrom": 2.5, "first_layer_to_nearest_ceramic_atom": {"Ag–V": {"least_angstrom": 2.85, "mean_angstrom": 2.98}, "Ag–N": {"least_angstrom": 2.5, "mean_angstrom": 2.81}}, "area_angstrom2": 83.8, "film_principal_strains": [0.0384, -0.0654], "angle_as_laid_between_film_shortest_in_plane_bond_and_face_shortest_repeat_degrees": 14.0, "k_mesh": [3, 3, 1], "structure_relaxed_by_PET_MAD": {"cell_angstrom": [[-5.788, 5.788, 0.0], [-8.682, -5.788, 0.0], [0.0, 0.0, 27.266]], "elements": ["V", "V", "V", "V", "V", "V", "V", "V", "V", "V", "N", "N", "N", "N", "N", "N", "N", "N", "N", "N", "V", "V", "V", "V", "V", "V", "V", "V", "V", "V", "N", "N", "N", "N", "N", "N", "N", "N", "N", "N", "V", "V", "V", "V", "V", "V", "V", "V", "V", "V", "N", "N", "N", "N", "N", "N", "N", "N", "N", "N", "V", "V", "V", "V", "V", "V", "V", "V", "V", "V", "N", "N", "N", "N", "N", "N", "N", "N", "N", "N", "Ag", "Ag", "Ag", "Ag", "Ag", "Ag", "Ag", "Ag", "Ag", "Ag", "Ag", "Ag", "Ag", "Ag", "Ag", "Ag", "Ag", "Ag", "Ag", "Ag", "Ag", "Ag", "Ag", "Ag", "Ag", "Ag", "Ag", "Ag", "Ag", "Ag", "Ag", "Ag", "Ag", "Ag", "Ag", "Ag", "Ag", "Ag", "Ag", "Ag", "Ag", "Ag", "Ag", "Ag", "Ag", "Ag", "Ag", "Ag"], "positions_angstrom": [[-10.115, 1.445, 5.735], [-7.221, -1.449, 5.735], [-7.221, 1.445, 5.735], [-7.221, 4.339, 5.735], [-4.327, -1.449, 5.735], [-4.327, 1.445, 5.735], [-13.009, -1.449, 5.735], [-10.115, -4.343, 5.735], [-10.115, -1.449, 5.735], [-7.221, -4.343, 5.735], [-5.777, -2.895, 5.5], [-8.671, -0.001, 5.5], [-8.671, 2.893, 5.5], [-2.883, -0.001, 5.5], [-5.777, -0.001, 5.5], [-5.777, 2.893, 5.5], [-14.459, -0.001, 5.5], [-11.565, -2.895, 5.5], [-11.565, -0.001, 5.5], [-8.671, -2.895, 5.5], [-11.576, 0.0, 7.63], [-8.682, -2.894, 7.63], [-8.682, 0.0, 7.63], [-8.682, 2.894, 7.63], [-5.788, -2.894, 7.63], [-5.788, 0.0, 7.63], [-5.788, 2.894, 7.63], [-2.894, 0.0, 7.63], [-2.894, 2.894, 7.63], [0.0, 0.0, 7.63], [-10.129, 1.447, 7.63], [-7.235, -1.447, 7.63], [-7.235, 1.447, 7.63], [-7.235, 4.341, 7.63], [-4.341, -1.447, 7.63], [-4.341, 1.447, 7.63], [-4.341, 4.341, 7.63], [-1.447, 1.447, 7.63], [-10.129, -1.447, 7.63], [-7.235, -4.341, 7.63], [-10.218, 1.512, 9.882], [-7.3, -1.372, 9.884], [-7.203, 1.37, 9.898], [-7.246, 4.417, 9.889], [-4.323, -1.492, 9.892], [-4.363, 1.55, 9.896], [-4.354, 4.257, 9.889], [-1.435, 1.362, 9.888], [-10.065, -1.446, 9.884], [-7.12, -4.337, 9.901], [-5.828, -2.833, 9.708], [-8.721, 0.058, 9.709], [-8.66, 2.882, 9.724], [-2.936, 0.021, 9.721], [-5.759, -0.003, 9.714], [-5.845, 2.9, 9.71], [0.053, 0.008, 9.716], [-2.85, 2.889, 9.71], [-11.571, -0.032, 9.708], [-8.664, -2.928, 9.718], [-11.503, -0.023, 11.702], [-8.746, -2.842, 11.698], [-8.67, -0.074, 11.712], [-8.751, 2.954, 11.71], [-5.722, -2.844, 11.717], [-5.842, -0.084, 11.707], [-5.737, 2.95, 11.716], [-2.829, -0.039, 11.718], [-11.595, -2.834, 11.709], [-8.746, -5.867, 11.712], [-10.114, 1.454, 11.841], [-7.252, -1.487, 11.88], [-7.236, 1.43, 11.807], [-7.243, 4.302, 11.902], [-4.337, -1.41, 11.897], [-4.345, 1.451, 11.829], [-13.006, -1.416, 11.887], [-10.128, -4.342, 11.842], [-10.13, -1.449, 11.896], [-7.222, -4.345, 11.784], [-9.962, -0.25, 14.629], [-7.298, 0.741, 14.519], [-4.627, 1.679, 14.446], [-10.659, -3.12, 14.643], [-7.995, -2.146, 14.622], [-5.348, -1.191, 14.616], [-2.692, -0.228, 14.709], [-8.743, -5.038, 14.642], [-11.896, 1.67, 14.572], [-9.252, 2.634, 14.675], [-6.596, 3.606, 14.6], [-12.635, -1.219, 14.498], [-11.641, 0.048, 16.978], [-8.973, 1.02, 17.026], [-6.319, 1.992, 16.96], [-12.363, -2.827, 16.952], [-9.685, -1.858, 17.035], [-7.027, -0.875, 17.001], [-4.382, 0.09, 17.01], [-10.406, -4.736, 17.064], [-7.753, -3.781, 17.022], [-5.121, -2.83, 17.02], [-8.25, 3.918, 17.053], [-14.283, -0.9, 16.997], [-13.286, 0.379, 19.413], [-10.633, 1.344, 19.413], [-7.981, 2.308, 19.413], [-5.328, 3.273, 19.413], [-11.357, -1.55, 19.413], [-8.704, -0.586, 19.413], [-6.051, 0.379, 19.413], [-3.398, 1.344, 19.413], [-9.428, -3.48, 19.413], [-6.775, -2.515, 19.413], [-4.122, -1.55, 19.413], [-1.469, -0.586, 19.413], [-10.232, -0.264, 21.766], [-7.579, 0.7, 21.766], [-4.926, 1.665, 21.766], [-10.955, -3.158, 21.766], [-8.302, -2.194, 21.766], [-5.649, -1.229, 21.766], [-2.996, -0.264, 21.766], [-9.026, -5.088, 21.766], [-12.161, 1.665, 21.766], [-9.508, 2.63, 21.766], [-6.855, 3.594, 21.766], [-12.884, -1.229, 21.766]]}, "structure_relaxed_by_DFT": {"cell_angstrom": [[-5.788, 5.788, 0.0], [-8.682, -5.788, 0.0], [0.0, 0.0, 27.266]], "elements": ["V", "V", "V", "V", "V", "V", "V", "V", "V", "V", "N", "N", "N", "N", "N", "N", "N", "N", "N", "N", "V", "V", "V", "V", "V", "V", "V", "V", "V", "V", "N", "N", "N", "N", "N", "N", "N", "N", "N", "N", "V", "V", "V", "V", "V", "V", "V", "V", "V", "V", "N", "N", "N", "N", "N", "N", "N", "N", "N", "N", "V", "V", "V", "V", "V", "V", "V", "V", "V", "V", "N", "N", "N", "N", "N", "N", "N", "N", "N", "N", "Ag", "Ag", "Ag", "Ag", "Ag", "Ag", "Ag", "Ag", "Ag", "Ag", "Ag", "Ag", "Ag", "Ag", "Ag", "Ag", "Ag", "Ag", "Ag", "Ag", "Ag", "Ag", "Ag", "Ag", "Ag", "Ag", "Ag", "Ag", "Ag", "Ag", "Ag", "Ag", "Ag", "Ag", "Ag", "Ag", "Ag", "Ag", "Ag", "Ag", "Ag", "Ag", "Ag", "Ag", "Ag", "Ag", "Ag", "Ag"], "positions_angstrom": [[-10.115, 1.445, 5.735], [-7.221, -1.449, 5.735], [-7.221, 1.445, 5.735], [-7.221, 4.339, 5.735], [-4.327, -1.449, 5.735], [-4.327, 1.445, 5.735], [-13.009, -1.449, 5.735], [-10.115, -4.343, 5.735], [-10.115, -1.449, 5.735], [-7.221, -4.343, 5.735], [-5.777, -2.895, 5.5], [-8.671, -0.001, 5.5], [-8.671, 2.893, 5.5], [-2.883, -0.001, 5.5], [-5.777, -0.001, 5.5], [-5.777, 2.893, 5.5], [-14.459, -0.001, 5.5], [-11.565, -2.895, 5.5], [-11.565, -0.001, 5.5], [-8.671, -2.895, 5.5], [-11.576, 0.0, 7.63], [-8.682, -2.894, 7.63], [-8.682, 0.0, 7.63], [-8.682, 2.894, 7.63], [-5.788, -2.894, 7.63], [-5.788, 0.0, 7.63], [-5.788, 2.894, 7.63], [-2.894, 0.0, 7.63], [-2.894, 2.894, 7.63], [0.0, 0.0, 7.63], [-10.129, 1.447, 7.63], [-7.235, -1.447, 7.63], [-7.235, 1.447, 7.63], [-7.235, 4.341, 7.63], [-4.341, -1.447, 7.63], [-4.341, 1.447, 7.63], [-4.341, 4.341, 7.63], [-1.447, 1.447, 7.63], [-10.129, -1.447, 7.63], [-7.235, -4.341, 7.63], [-10.249, 1.506, 9.771], [-7.271, -1.309, 9.835], [-7.247, 1.294, 9.761], [-7.207, 4.382, 9.828], [-4.338, -1.534, 9.842], [-4.291, 1.509, 9.779], [-4.391, 4.291, 9.825], [-1.479, 1.431, 9.775], [-10.069, -1.455, 9.85], [-7.113, -4.327, 9.781], [-5.852, -2.81, 9.708], [-8.774, 0.04, 9.696], [-8.658, 2.876, 9.705], [-2.916, -0.026, 9.708], [-5.713, -0.004, 9.714], [-5.834, 2.86, 9.701], [0.029, 0.027, 9.705], [-2.863, 2.938, 9.708], [-11.575, -0.051, 9.71], [-8.66, -2.896, 9.716], [-11.522, -0.039, 11.677], [-8.81, -2.903, 11.676], [-8.596, -0.081, 11.676], [-8.766, 2.967, 11.661], [-5.755, -2.775, 11.684], [-5.776, -0.082, 11.678], [-5.763, 2.982, 11.656], [-2.8, -0.01, 11.67], [-11.576, -2.81, 11.678], [-8.695, -5.901, 11.665], [-10.131, 1.462, 11.741], [-7.251, -1.495, 11.863], [-7.226, 1.431, 11.726], [-7.248, 4.296, 11.898], [-4.304, -1.389, 11.9], [-4.329, 1.468, 11.768], [-13.002, -1.424, 11.894], [-10.128, -4.356, 11.802], [-10.113, -1.427, 11.899], [-7.223, -4.348, 11.712], [-9.928, -0.264, 14.398], [-7.268, 0.728, 14.311], [-4.617, 1.678, 14.258], [-10.642, -3.136, 14.437], [-7.966, -2.164, 14.407], [-5.32, -1.217, 14.415], [-2.683, -0.23, 14.513], [-8.723, -5.05, 14.438], [-11.868, 1.657, 14.343], [-9.224, 2.61, 14.47], [-6.584, 3.613, 14.408], [-12.61, -1.223, 14.35], [-11.623, 0.058, 16.74], [-8.958, 1.014, 16.78], [-6.306, 1.997, 16.729], [-12.346, -2.828, 16.734], [-9.674, -1.856, 16.784], [-7.014, -0.875, 16.758], [-4.377, 0.089, 16.773], [-10.397, -4.74, 16.818], [-7.747, -3.778, 16.773], [-5.116, -2.838, 16.772], [-8.248, 3.914, 16.808], [-14.272, -0.897, 16.77], [-13.296, 0.393, 19.13], [-10.643, 1.358, 19.13], [-7.99, 2.322, 19.13], [-5.338, 3.287, 19.13], [-11.367, -1.536, 19.13], [-8.714, -0.572, 19.13], [-6.061, 0.393, 19.13], [-3.408, 1.358, 19.13], [-9.438, -3.466, 19.13], [-6.785, -2.501, 19.13], [-4.132, -1.536, 19.13], [-1.479, -0.572, 19.13], [-10.241, -0.25, 21.483], [-7.589, 0.715, 21.483], [-4.936, 1.679, 21.483], [-10.965, -3.144, 21.483], [-8.312, -2.179, 21.483], [-5.659, -1.215, 21.483], [-3.006, -0.25, 21.483], [-9.036, -5.073, 21.483], [-12.171, 1.679, 21.483], [-9.518, 2.644, 21.483], [-6.865, 3.609, 21.483], [-12.894, -1.215, 21.483]]}, "run_times": ["search of a film's placings with PET-MAD (128 atoms): 88 s on 16 vCPUs (Intel Xeon).", "r²SCAN+rVV10 relaxation of a slab, 5 runs (48 to 128 atoms): 65 to 765 s each on 16 vCPUs (AMD EPYC, Intel Xeon)."]}